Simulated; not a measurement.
{"formula": "CaAgAs", "space_group": "Pnma", "property": "lattice thermal conductivity", "of": {"temperature_K": 300}, "method": {"name": "the phonons' Boltzmann equation with three-phonon, four-phonon and isotope scattering, and wave-like tunnelling between branches, on forces from r²SCAN", "program": "The DFT code, phono3py 4.13 and FourPhonon 1.3, with our own scripts for the force constants", "known_error": "In our test of r²SCAN near 300 K on 44 crystals that are bonded in three dimensions, it lay typically 13% above single crystals' measured values and 50% above polycrystals', and one in ten was off by a factor of 2."}, "notes": ["The crystal is taken as perfectly ordered, and any mixing of its elements on one kind of site, as in a solid solution, would usually lower the conductivity, and greatly if their masses differ widely.", "The conductivity is a mean over directions, for the perfect lattice as it is at 0 K, whether or not that survives to this temperature.", "The force constants were fitted to the forces in 118 randomly displaced supercells, without the long-range forces of Born charges, for which the crystal's gap in r²SCAN is too narrow.", "The strongest bonds set the cubic forces' share, which says little of a loosely held atom.", "The carriers' medians are weighted by the heat that each mode carries, and that of the free path needn't be the product of the other two. These medians follow whichever modes still carry the heat, so more scattering can raise them.", "Branches are counted from the lowest at each wavevector.", "The phonons' mesh has 637 wavevectors, and a listed mode's share of the heat is that of all its equivalent wavevectors together. The modes nearest Γ also stand for the longer waves that the mesh misses, so their shares, and those of the lowest frequencies, depend on the mesh.", "Tunnelling between branches is in the conductivity, and is left out of the shares of the heat and of the medians.", "Wavevectors q are in the reciprocal axes of the conventional cell."], "caution": "The crystal's structure or ground state is in some doubt; see the notes after the results.", "structure": {"cell": {"a": 7.294, "b": 4.285, "c": 8.241}, "sites": [["Ca", "4c", 0.0339, 0.25, 0.1838], ["Ag", "4c", 0.1341, 0.25, 0.558], ["As", "4c", 0.2496, 0.25, 0.8752]], "relaxed_in": "r²SCAN", "starting_structure": "a calculated one from the Open Quantum Materials Database"}, "values": {"conductivity_W_per_m_K": 1.3, "conductivity_by_axis_W_per_m_K": {"a": 1.3, "b": 1.5, "c": 1.1}, "isotopically_pure_conductivity_W_per_m_K": 1.3, "conductivity_in_100_nm_grains_W_per_m_K": 1.0, "conductivity_by_axis_within_one_100_nm_grain_W_per_m_K": {"a": 1.0, "b": 1.1, "c": 0.89}, "frequency_below_which_heat_is_carried_in_100_nm_grains_cm-1": {"50%": 43, "90%": 172}, "percent_of_heat_by_the_lowest_three_branches_in_100_nm_grains": 66, "lattice_thermal_diffusivity_mm2_per_s": 0.71, "isochoric_heat_capacity_MJ_per_m3_K": 1.86, "heat_carriers": {"median_free_path_nm": 24, "median_speed_km_per_s": 2.2, "median_lifetime_ps": 11, "percent_of_heat_capacity_that_carries_half_the_heat": 0.46}, "frequency_below_which_heat_is_carried_cm-1": {"50%": 37, "90%": 151}, "percent_of_heat_by_frequency_cm-1": {"0 to 40": 57, "40 to 60": 19, "60 to 80": 4, "80 to 100": 2, "100 to 120": 3, "120 to 140": 3, "140 to 160": 4, "160 to 180": 2, "180 to 200": 3, "over 200": 4}, "percent_of_heat_by_branch": {"1": 22, "2": 25, "3": 28, "4": 1, "5": 2, "6": 0, "7 to 36": 22}, "modes_that_carry_the_most_heat": [{"branch": 3, "at": "q = (0, 1/13, 0)", "equivalent_wavevectors": 2, "frequency_cm-1": 27, "speed_km_per_s": 4.2, "lifetime_ps": 42, "percent_of_heat": 5.9}, {"branch": 3, "at": "q = (0, 1/13, 1/7)", "equivalent_wavevectors": 4, "frequency_cm-1": 38, "speed_km_per_s": 4.2, "lifetime_ps": 16, "percent_of_heat": 3.8}, {"branch": 3, "at": "q = (1/7, 0, 0)", "equivalent_wavevectors": 2, "frequency_cm-1": 28, "speed_km_per_s": 4.0, "lifetime_ps": 26, "percent_of_heat": 3.6}, {"branch": 3, "at": "q = (1/7, 1/13, 1/7)", "equivalent_wavevectors": 8, "frequency_cm-1": 44, "speed_km_per_s": 3.6, "lifetime_ps": 11, "percent_of_heat": 3.4}, {"branch": 2, "at": "q = (1/7, 1/13, 0)", "equivalent_wavevectors": 4, "frequency_cm-1": 22, "speed_km_per_s": 2.3, "lifetime_ps": 44, "percent_of_heat": 3.3}, {"branch": 3, "at": "q = (1/7, 0, 1/7)", "equivalent_wavevectors": 4, "frequency_cm-1": 36, "speed_km_per_s": 3.7, "lifetime_ps": 16, "percent_of_heat": 3.1}, {"branch": 3, "at": "q = (0, 0, 1/7)", "equivalent_wavevectors": 2, "frequency_cm-1": 25, "speed_km_per_s": 4.3, "lifetime_ps": 23, "percent_of_heat": 3.0}, {"branch": 3, "at": "q = (1/7, 1/13, 0)", "equivalent_wavevectors": 4, "frequency_cm-1": 38, "speed_km_per_s": 3.7, "lifetime_ps": 12, "percent_of_heat": 2.2}], "heat_capacity_weighted_anharmonic_linewidth_percent_of_frequency": 3.7, "cubic_forces_at_classical_thermal_displacements_percent_of_harmonic": 21, "four_phonon_percent_of_heat_carrying_phonons_scattering": 12, "tunnelling_percent_of_conductivity": 11}, "ground_state": {"method": "r²SCAN", "program": "dft", "energy_above_hull_meV_per_atom": 14, "magnetic_order": "none"}, "notes_on_the_results": {"notes": ["The conductivity would be 14% higher without four-phonon scattering, and unchanged in the relaxation-time approximation.", "Our own correction for the longest sound waves, which phono3py's mesh samples poorly, gives 15% of the conductivity.", "The grains' walls are taken to scatter every phonon. The conductivity in grains includes 0.15 W/(m K) of tunnelling, which was calculated again with the walls' scattering added to the modes' widths. The values by axis within one grain include tunnelling.", "Tunnelling isn't calculated again for the mean values without four-phonon scattering and with one isotope of each element, but is held at 0.15 W/(m K).", "By the fitted force constants, the lowest optical mode at Γ is 60 cm⁻¹, moving the atoms mostly along b, with 91% of its kinetic energy on Ag; and the lowest mode of the waves that double the cell, at q = (0, 0, 1/2), is 41 cm⁻¹, moving the atoms mostly along a, with 69% of its kinetic energy on Ag, 20% on As and 12% on Ca. A mode can be low because its atoms are heavy, so these shares needn't show which atom is held most loosely.", "A separate calculation of its harmonic spectrum, by frozen waves, found no imaginary mode at its own wavevectors.", "The remaining notes are on the crystal's structure and ground state.", "The crystal lies 14 meV per atom above another structure of this formula, a measured one (COD 7209305) in space group P-62m.", "In r²SCAN, a gap as narrow as this crystal's is often half the real one, or less."]}, "run_times": {"this_property": ["Drawing of randomly displaced supercells: 2 s on 4 vCPUs (AMD EPYC).", "r²SCAN single point, 122 runs: from 19 s (36 atoms, 3×3×3 k-mesh) to 2.7 min (60 atoms, 3×3×3 k-mesh) on 16 vCPUs, summing to 2.3 h.", "phono3py and FourPhonon, phonon Boltzmann transport with three-phonon scattering and randomly sampled four-phonon processes, after a fit of force constants to given forces (12 atoms, 637 three-phonon q-points): 2.7 min on 16 vCPUs (AMD EPYC).", "Together these used 37 vCPU-hours."]}}